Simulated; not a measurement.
{"formula": "Na2CrO4", "space_group": "Cmcm", "property": "lattice thermal conductivity", "of": {"temperature_K": 300}, "method": {"name": "the phonons' Boltzmann equation with three-phonon, four-phonon and isotope scattering, and wave-like tunnelling between branches, on forces from r²SCAN", "program": "The DFT code, phono3py 4.13 and FourPhonon 1.3, with our own scripts for the force constants", "known_error": "In our tests near 300 K, some in PBEsol, crystals that were too anharmonic for this method or had imaginary modes came out at 0.3 to 4 times the measured value."}, "notes": ["An element's sites are numbered in the order in which the structure lists them.", "Wavevectors q are in the reciprocal axes of the conventional cell. After ≡ comes the shortest equivalent one.", "The remaining notes are on the crystal's structure and ground state.", "In a chromate or an alkali metal's vanadate, the gap in r²SCAN can be too wide, as four were by 15 to 23% in our tests."], "caution": "Some of these results are doubtful; see the notes after them.", "values": {"conductivity_W_per_m_K": null}, "structure": {"cell": {"a": 5.839, "b": 9.152, "c": 7.085}, "sites": [["Na", "4a", 0, 0, 0], ["Na", "4c", 0, 0.3139, 0.25], ["Cr", "4c", 0, 0.6458, 0.25], ["O", "8f", 0, 0.2506, 0.5629], ["O", "8g", 0.2297, 0.5405, 0.25]], "relaxed_in": "r²SCAN", "starting_structure": "a measured one from the Crystallography Open Database"}, "ground_state": {"method": "r²SCAN", "program": "dft", "energy_above_hull_meV_per_atom": 0, "magnetic_order": "none"}, "notes_on_the_results": {"notes": ["The conductivity isn't settled, since at 300 K the calculated widths of its phonons are on average 17.0% of their frequencies, counting none as over 100%, and we trust this perturbation theory only up to 8%. Without four-phonon scattering, whose calculated rates are unsure once they are so high, the mean width would be 8.0%. The fitted force constants give no imaginary phonon.", "The solution itself came to 0.94 W/(m K), as a mean over directions. That and the figures below may be far off, and count as no values. In our tests, crystals that were too anharmonic mostly came out at 0.4 to 0.9 times their measured conductivities, but CuI at 4 times. The force constants were fitted to the forces in 100 randomly displaced supercells, with Born charges found by perturbation theory with r²SCAN.", "By direction, the solution came to 0.75 W/(m K) along a, 0.76 along b and 1.30 along c.", "The heat capacity is 2.35 MJ/(m³ K). In displacements as large as classical thermal motion's, the cubic forces are 16% of the harmonic ones. The strongest bonds set that figure, which says little of a loosely held atom. Over all the modes, most of which carry little heat, the phonons' widths are on average 17.0% of their frequencies, and would be 8.0% without four-phonon scattering. Four-phonon collisions make 48% of the scattering of those that carry the heat.", "Half of the heat is carried by phonons below 81 cm⁻¹, and nine tenths below 253, in a spectrum that reaches 1009 and whose widest gap runs from 438 to 889. Half is carried by free paths of over 0.80 nm, in modes that hold 4.3% of the heat capacity. Half is carried by phonons that are faster than 2.4 km/s, and half by those that live longer than 0.36 ps. These medians follow whichever modes still carry the heat, so more scattering can raise them.", "By frequency, in steps of 50 cm⁻¹ from zero, the shares of the heat are 26, 33, 16, 7, 8, 4, 0 and 2%, with 4% above 400. By branch, counted from the lowest at each wavevector, the first 6 carry 9, 19, 7, 9, 8 and 7%, and the other 36 together 42%.", "These are the 8 modes with the largest shares of the heat on this mesh of 630 wavevectors, each with its number of equivalent wavevectors, its frequency, speed and lifetime, and their joint share: branch 2 at q = (0, 1/5, 1/7), ×4, 31 cm⁻¹, 3.1 km/s, 6.4 ps, 3.2%; branch 4 at q = (0, 0, 1/7), ×2, 40 cm⁻¹, 5.6 km/s, 2.1 ps, 2.0%; branch 4 at q = (0, 1/5, 0), ×2, 40 cm⁻¹, 5.3 km/s, 2.0 ps, 1.9%; branch 1 at q = (1/9, 0, 0), ×2, 12 cm⁻¹, 1.9 km/s, 14 ps, 1.3%; branch 2 at q = (1/9, 0, 1/7), ×4, 29 cm⁻¹, 3.0 km/s, 2.9 ps, 1.3%; branch 2 at q = (0, 0, 1/7), ×2, 19 cm⁻¹, 2.7 km/s, 6.0 ps, 1.3%; branch 4 at q = (0, 1/5, 1/7), ×4, 54 cm⁻¹, 5.2 km/s, 0.85 ps, 1.2%; branch 6 at q = (1/9, 2/5, 1/7), ×8, 85 cm⁻¹, 3.8 km/s, 1.1 ps, 1.2%. The modes nearest Γ also stand for the longer waves that the mesh misses, so their shares, and those of the lowest frequencies, depend on the mesh. The four-phonon rates are sampled at random, so the lifetime and share of a mode that is scattered mostly that way can be far off.", "It would be 68% higher without four-phonon scattering, the same with one isotope of each element, and 1% lower by relaxation times, which treat every collision as resisting the flow. Tunnelling between modes gives 54% of it, or 0.51 W/(m K), which is left out of the shares of the heat above. Our own correction for the longest sound waves, which phono3py's mesh samples poorly, gives 4% of the conductivity. In grains of 100 nm, whose walls scatter every phonon, it is 0.92 W/(m K), or 98% as much. That includes 0.51 W/(m K) of tunnelling, which was calculated again with the walls' scattering added to the modes' widths. Of the heat in those grains, tunnelling aside, half is carried below 82 cm⁻¹ and nine tenths below 253, and the lowest three branches carry 34%. With tunnelling, the conductivity within such a grain is 0.74 W/(m K) along a, 0.75 along b and 1.28 along c. Tunnelling isn't calculated again for the mean values without four-phonon scattering and with one isotope of each element, but is held at 0.51 W/(m K).", "By the fitted force constants, the lowest optical mode at Γ is 34 cm⁻¹, with 62% of its kinetic energy on O (36% on O1 and 26% on O2) and 35% on Na (33% on Na2); and the lowest mode of the waves that double the cell, at the zone-boundary point q = (1, 0, 0) ≡ (0, 1, 0), is 27 cm⁻¹, moving the atoms mostly along a, with 57% of its kinetic energy on Na (39% on Na2 and 18% on Na1) and 36% on O (36% on O2). Under 40 cm⁻¹ the fit can be off by tens of cm⁻¹, and can hide a weak instability. A mode can be low because its atoms are heavy, so these shares needn't show which atom is held most loosely.", "At 300 K its phonons are strongly damped. Heat then also shifts their frequencies, which is left out, and can change the value by a third or more. The widths and the four-phonon share may be too high, and the conductivity too low, since the crystal has stiff bonds, with phonons up to 1009 cm⁻¹, and where such bonds swing, as in a molecular ion, this method can overstate four-phonon scattering.", "In its harmonic spectrum, by frozen waves, a mode at Γ or on the zone's boundary is too soft, beside the calculation's noise, to be sure of its frequency or that it's real."]}, "run_times": {"this_property": ["Drawing of randomly displaced supercells: 2 s on 4 vCPUs (AMD EPYC).", "r²SCAN single point, 80 runs: from 5 s (42 atoms, 12 k-points) to 19 s (70 atoms, 6 k-points) on 16 vCPUs (AMD EPYC), summing to 14 min.", "r²SCAN single point, 24 runs: from 13 s (42 atoms, 6 k-points) to 23 s (56 atoms, 4 k-points) on 4 vCPUs (AMD EPYC), summing to 7.8 min.", "r²SCAN DFPT permittivity and Born charges with their ground state (14 atoms, 48 k-points, further k-points of its own for the field's response): 14 s on 16 vCPUs (AMD EPYC).", "phono3py and FourPhonon, phonon Boltzmann transport with three-phonon scattering and randomly sampled four-phonon processes, after a fit of force constants to given forces (14 atoms, 630 three-phonon q-points): 5.8 min on 16 vCPUs (AMD EPYC).", "Together these used 5.9 vCPU-hours."]}}